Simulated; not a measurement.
{"material": "amorphous Si₉₁Mg₉ oxynitride with 14% N", "family": "silicate glasses and oxynitrides", "design": {"base": "Si", "second": "Mg", "second_percent": 9, "third": null, "third_percent": 0, "fourth": null, "fourth_percent": 0, "nitrogen": 14}, "nominal_atomic_percent": {"Mg": 3.23, "N": 8.97, "O": 55.12, "Si": 32.67}, "method": "One cell of this glass, which learned potentials quenched from the melt and DFT then relaxed. One cell's values scatter about the glass's. Springs kept the hot anions from pairing. So fast a quench leaves more disorder than a real glass has, and the composition may really crystallise or unmix. VASP then calculated the cells in r²SCAN+rVV10 at one k-point, without spin. A cell counts as relaxed if no force is over 0.15 eV/Å. A learned potential proposes how the ions follow a strain or a field, and directions in which it slides are pinned. That can leave one cell's modulus a fifth too high. The moduli are Voigt's averages, an upper bound. Neighbours are counted within 1.32 times the cation's usual distance to its three nearest anions, and their means are over the cations. The mean bond length averages each kind of bond's median. The formation energy is from the elements' crystals and molecules, whose runs had their own cutoff and k-meshes, with no correction. The electrons' responses are plain r²SCAN's. The spectrum is of independent electrons on a finer mesh, with the empty bands raised by HSE06's shift. Tauc's line is fitted where α is 30,000 to 200,000 per cm, and no gap is given where it ends well below the cells' lowest transitions. The index is at 633 nm, from ε∞ in a finite field, with that spectrum's dispersion.", "check_against_measurements": {"summary": "Against measurements on dense films and bulk glasses of oxides and oxynitrides, this method's mean error, and its root-mean-square error in a change, were: density 1% low and 5% (45 cases); Young's modulus 18% low and 21% (29 cases); index 1% high and 3% (34 cases); dielectric constant κ 3% low and 37% (76 cases); Tauc gap 13% low and 23% (31 cases, and 1 with no value). Over amorphous materials of all sorts, they were 1% high and 2% for 50 bond lengths, and 1% high and 13% for 53 coordination numbers. No formation energy or thermal conductivity was compared.", "properties": {"density": {"bar": "met", "least_change_taken_as_resolved": "12%"}, "Young's modulus": {"bar": "missed, with an error in a change of 21% (23% among films), against a bar of 11% and 64% for predicting no change", "least_change_taken_as_resolved": "26%"}, "refractive index": {"bar": "missed, with an error in a change of 4.1% among films, against a bar of 3.5% and 19% for predicting no change", "least_change_taken_as_resolved": "7%"}, "dielectric constant κ": {"bar": "missed, with an error in a change of 37% (45% among films), against a bar of 15% and 90% for predicting no change", "least_change_taken_as_resolved": "45%"}, "Tauc gap": {"bar": "missed, with an error in a change of 23%, against a bar of 9% and 39% for predicting no change", "least_change_taken_as_resolved": "26%"}, "mean bond length": {"bar": "missed, with an error in a change of 2.7% among films, against a bar of 2% and 22% for predicting no change", "least_change_taken_as_resolved": "4%"}, "mean coordination number": {"bar": "missed, with an error in a change of 13% (15% among films), against a bar of 10% and 69% for predicting no change", "least_change_taken_as_resolved": "17%"}}}, "atoms_in_the_cell": {"Mg": 3, "N": 10, "O": 56, "Si": 34}, "density_g_per_cm3": 2.308, "youngs_modulus_gpa": 83.558, "mean_coordination": 3.973, "mean_bond_length_angstrom": 1.68, "formation_energy_ev_per_atom": -2.621, "static_dielectric_constant": 4.685, "refractive_index": 1.538, "tauc_gap_ev": 5.985, "bulk_modulus_gpa": 45.795, "shear_modulus_gpa": 34.935, "electronic_dielectric_constant": 2.331, "hse06_gap_between_levels_at_gamma_ev": 4.936, "failures": [], "structure_from_the_learned_potential": {"cubic_cell_side_angstrom": 11.424, "positions_angstrom": {"Mg": [[5.831, 10.572, 9.129], [2.162, 9.475, 5.865], [7.297, 0.651, 7.146]], "N": [[3.367, 2.532, 7.51], [7.33, 11.333, 5.092], [8.804, 0.026, 0.355], [6.823, 6.1, 8.919], [8.39, 4.534, 6.899], [5.568, 9.593, 3.474], [9.847, 4.631, 11.038], [8.674, 2.231, 11.022], [2.668, 11.302, 6.68], [4.557, 7.996, 1.855]], "O": [[3.609, 4.408, 9.516], [3.608, 5.238, 7.051], [10.778, 6.921, 0.402], [6.184, 8.778, 8.926], [3.045, 6.177, 0.02], [6.933, 9.673, 1.066], [7.864, 3.693, 9.179], [4.506, 9.609, 6.017], [2.102, 10.66, 10.307], [1.223, 6.184, 6.501], [1.295, 1.13, 8.723], [4.234, 7.503, 4.575], [6.06, 0.52, 2.571], [5.698, 3.914, 7.749], [9.615, 1.241, 4.368], [10.512, 3.578, 8.668], [7.261, 7.606, 2.534], [0.986, 4.805, 10.186], [0.081, 2.91, 3.806], [0.23, 9.9, 3.087], [9.745, 7.943, 3.554], [3.166, 7.825, 6.849], [4.112, 1.836, 1.551], [10.357, 6.143, 8.877], [2.73, 9.494, 3.692], [8.2, 7.186, 11.018], [7.374, 0.238, 9.332], [9.494, 8.993, 1.007], [9.158, 3.91, 4.386], [7.202, 4.762, 11.352], [1.82, 2.974, 1.974], [6.175, 1.06, 0.005], [5.968, 7.41, 6.692], [2.133, 1.562, 11.289], [10.726, 2.089, 1.448], [4.245, 10.876, 0.59], [5.604, 6.818, 11.246], [7.987, 6.182, 4.53], [8.44, 7.832, 7.774], [9.083, 5.837, 2.089], [10.258, 6.079, 5.62], [2.028, 9.462, 1.184], [10.651, 2.996, 6.236], [10.972, 8.072, 7.358], [1.996, 0.363, 2.32], [11.381, 4.699, 1.837], [9.923, 10.153, 5.056], [2.288, 6.594, 8.934], [3.712, 8.624, 10.793], [8.718, 10.594, 2.893], [11.161, 0.689, 10.735], [8.719, 1.809, 7.415], [10.045, 8.553, 9.819], [5.39, 0.122, 7.503], [0.433, 8.29, 5.075], [4.732, 0.416, 4.864]], "Si": [[6.006, 11.191, 4.048], [7.127, 4.621, 8.082], [4.629, 8.012, 6.073], [8.539, 6.898, 3.182], [10.855, 4.802, 9.658], [11.372, 7.08, 6.14], [8.839, 11.243, 4.402], [10.201, 2.698, 4.718], [9.505, 3.16, 7.421], [7.667, 0.861, 10.771], [1.714, 10.218, 2.564], [10.259, 5.504, 1.022], [2.42, 1.264, 7.574], [2.558, 6.391, 7.365], [8.384, 3.827, 10.703], [9.963, 1.3, 0.246], [9.887, 7.646, 8.482], [4.154, 8.645, 3.405], [2.49, 5.447, 10.08], [8.48, 10.193, 1.358], [3.033, 9.94, 11.421], [6.169, 8.708, 2.133], [4.171, 7.34, 0.294], [5.194, 0.682, 1.219], [6.838, 7.614, 8.105], [9.626, 7.925, 11.255], [4.069, 3.934, 7.971], [1.274, 0.658, 10.264], [4.343, 11.231, 6.322], [2.525, 1.658, 1.433], [0.247, 3.168, 2.242], [10.709, 9.089, 4.135], [6.949, 6.211, 10.636], [8.899, 5.159, 5.406]]}}, "structure_relaxed_by_dft": {"cubic_cell_side_angstrom": 11.408, "positions_angstrom": {"Mg": [[5.821, 10.558, 9.117], [2.165, 9.459, 5.865], [7.27, 0.655, 7.154]], "N": [[3.358, 2.531, 7.44], [7.309, 11.324, 5.1], [8.788, 0.029, 0.368], [6.797, 6.086, 8.901], [8.382, 4.525, 6.889], [5.549, 9.591, 3.468], [9.836, 4.62, 11.032], [8.662, 2.226, 11.005], [2.643, 11.294, 6.66], [4.54, 7.99, 1.857]], "O": [[3.606, 4.383, 9.491], [3.625, 5.239, 7.042], [10.777, 6.913, 0.399], [6.18, 8.766, 8.913], [3.054, 6.152, 0.026], [6.911, 9.665, 1.05], [7.871, 3.693, 9.162], [4.488, 9.604, 6.003], [2.1, 10.644, 10.279], [1.233, 6.17, 6.489], [1.292, 1.155, 8.717], [4.213, 7.496, 4.574], [6.061, 0.519, 2.565], [5.696, 3.882, 7.742], [9.612, 1.223, 4.36], [10.507, 3.571, 8.661], [7.245, 7.61, 2.529], [0.993, 4.782, 10.186], [0.098, 2.893, 3.81], [0.213, 9.907, 3.085], [9.732, 7.925, 3.542], [3.165, 7.825, 6.858], [4.119, 1.847, 1.536], [10.36, 6.137, 8.874], [2.715, 9.495, 3.693], [8.202, 7.176, 10.977], [7.378, 0.221, 9.305], [9.476, 8.974, 1.014], [9.154, 3.892, 4.375], [7.182, 4.754, 11.33], [1.83, 2.994, 1.964], [6.16, 1.044, 11.391], [5.97, 7.405, 6.671], [2.13, 1.561, 11.271], [10.722, 2.101, 1.44], [4.227, 10.858, 0.608], [5.613, 6.841, 11.236], [7.97, 6.168, 4.523], [8.438, 7.809, 7.764], [9.056, 5.831, 2.078], [10.255, 6.055, 5.603], [2.007, 9.454, 1.182], [10.638, 2.98, 6.235], [10.968, 8.059, 7.339], [1.993, 0.378, 2.319], [11.364, 4.708, 1.858], [9.899, 10.126, 5.065], [2.287, 6.577, 8.93], [3.7, 8.605, 10.778], [8.686, 10.56, 2.903], [11.144, 0.665, 10.734], [8.703, 1.799, 7.417], [10.051, 8.558, 9.804], [5.361, 0.125, 7.502], [0.44, 8.273, 5.057], [4.71, 0.426, 4.851]], "Si": [[5.991, 11.184, 4.048], [7.113, 4.608, 8.066], [4.624, 8.008, 6.067], [8.515, 6.889, 3.174], [10.847, 4.791, 9.658], [11.365, 7.062, 6.12], [8.818, 11.216, 4.411], [10.194, 2.68, 4.715], [9.492, 3.151, 7.423], [7.661, 0.853, 10.746], [1.7, 10.216, 2.563], [10.244, 5.503, 1.025], [2.4, 1.274, 7.548], [2.564, 6.383, 7.361], [8.37, 3.821, 10.693], [9.947, 1.3, 0.252], [9.89, 7.64, 8.472], [4.139, 8.639, 3.407], [2.496, 5.423, 10.072], [8.46, 10.175, 1.362], [3.021, 9.923, 11.404], [6.15, 8.707, 2.126], [4.168, 7.326, 0.301], [5.192, 0.682, 1.214], [6.833, 7.6, 8.09], [9.624, 7.92, 11.235], [4.067, 3.919, 7.944], [1.268, 0.656, 10.248], [4.319, 11.229, 6.31], [2.53, 1.671, 1.429], [0.258, 3.175, 2.247], [10.687, 9.073, 4.131], [6.94, 6.207, 10.616], [8.888, 5.146, 5.392]]}}, "run_times": ["melt and quench on the learned potential PET-MAD-S 1.6 (with VASP's single points, to correct its pressure), 6 runs (95 to 105 atoms): 3,363 to 9,855 s each on 4 vCPUs (AMD EPYC, Intel Xeon).", "r²SCAN+rVV10 relaxation in VASP, 6 runs (95 to 105 atoms): 232 to 525 s each on 16 vCPUs (AMD EPYC, Intel Xeon).", "r²SCAN response to a field in VASP, 4 runs (95 to 105 atoms): 604 to 1,524 s each on 16 vCPUs (AMD EPYC, Intel Xeon).", "r²SCAN response to a field in VASP (again, by damped steps, as the Born charges had missed their sum rule), 3 runs (95 to 103 atoms): 1,316 to 1,621 s each on 16 vCPUs (Intel Xeon).", "r²SCAN+rVV10 force constants in VASP, 4 runs (95 to 105 atoms): 512 to 694 s each on 16 vCPUs (Intel Xeon).", "r²SCAN+rVV10 elastic constants in VASP, 6 runs (95 to 105 atoms): 519 to 997 s each on 16 vCPUs (AMD EPYC, Intel Xeon).", "HSE06 levels in VASP, 4 runs (95 to 105 atoms): 119 to 170 s each on 16 vCPUs (AMD EPYC).", "r²SCAN optical spectrum in VASP, 4 runs (95 to 105 atoms): 492 to 1,409 s each on 16 vCPUs (AMD EPYC, Intel Xeon)."]}